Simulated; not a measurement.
{"formula": "Ca2Pt7", "space_group": "R-3m", "property": "electric field gradients and quadrupole couplings", "method": {"name": "r²SCAN", "program": "dft", "known_error": "These runs use's own PAW data, which differ from the ground state's."}, "notes": ["The gradients are for atoms at rest. Vzz is the tensor's principal value of largest size. A coupling is the size of eQVzz/h, for the isotope's tabulated quadrupole moment Q (Stone, IAEA, INDC(NDS)-0833, 2021). A site's number counts its element's sites in the structure's order.", "Spin–orbit coupling is left out, which can move the gradients at and beside Pt. In our tests it moved some heavy elements' by next to nothing, and Bi's in Bi₂Se₃ by over half."], "caution": "Some of these results are doubtful; see the notes after them.", "structure": {"cell": {"a": 5.37, "c": 39.549}, "sites": [["Ca", "6c", 0, 0, 0.3514], ["Ca", "6c", 0, 0, 0.4498], ["Pt", "3a", 0, 0, 0], ["Pt", "6c", 0, 0, 0.1116], ["Pt", "6c", 0, 0, 0.2227], ["Pt", "9d", 0.5, 0, 0.5], ["Pt", "18h", 0.1654, 0.8346, 0.7218]], "relaxed_in": "r²SCAN", "starting_structure": "a calculated one from the Alexandria database"}, "values": {"sites": {"Ca1": {"Vzz_1e21_V_per_m2": 0.66, "asymmetry": 0.0, "isotope": "43Ca", "quadrupole_coupling_size_MHz": 0.652, "highest_NQR_line_MHz": 0.14}, "Ca2": {"Vzz_1e21_V_per_m2": 3.46, "asymmetry": 0.0, "isotope": "43Ca", "quadrupole_coupling_size_MHz": 3.41, "highest_NQR_line_MHz": 0.731}, "Pt1": {"Vzz_1e21_V_per_m2": -22.8, "asymmetry": 0.0, "Vzz_axis": "along c"}, "Pt2": {"Vzz_1e21_V_per_m2": -7.85, "asymmetry": 0.0, "Vzz_axis": "along c"}, "Pt3": {"Vzz_1e21_V_per_m2": -11.1, "asymmetry": 0.0, "Vzz_axis": "along c"}, "Pt4": {"Vzz_1e21_V_per_m2": -12.3, "asymmetry": 0.9, "Vzz_axis": "at 50° to its shortest bond (to Pt)"}, "Pt5": {"Vzz_1e21_V_per_m2": -18.3, "asymmetry": 0.66, "Vzz_axis": "at 34° to its shortest bond (to Pt)"}}}, "ground_state": {"method": "r²SCAN", "program": "dft", "energy_above_hull_meV_per_atom": 0, "magnetic_order": "none"}, "notes_on_the_results": {"notes": ["By Löwdin's projections in the DFT code, Pt1's d orbitals hold 8.98 electrons, and dxy + dx²−y² − (dxz + dyz)/2 − dz² is +0.22, with z along the axis of Vzz; Pt4's d orbitals hold 8.94 electrons, and dxy + dx²−y² − (dxz + dyz)/2 − dz² is +0.21, with z along the axis of Vzz; Pt5's d orbitals hold 8.98 electrons, and dxy + dx²−y² − (dxz + dyz)/2 − dz² is +0.20, with z along the axis of Vzz. These counts move charge from anions to cations, so they compare only between sites with like neighbours, and to about 0.03 electron. A positive imbalance makes Vzz more positive, but uneven p orbitals, which aren't counted, often outweigh it.", "The gradient at Pt1, Pt2, Pt3, Pt4 and Pt5 is what is left of large parts that cancel.", "At Ca1 and Ca2, a coarser mesh of k-points may change the gradient by up to a quarter, or by 0.04 × 10²¹ V/m² where it is small.", "We haven't compared a gradient at Pt1, Pt2, Pt3, Pt4 and Pt5 with measurement, so the known error doesn't cover it.", "Where the asymmetry is near 1, Vzz's sign and axis say little."]}, "run_times": {"this_property": ["r²SCAN single point with electric field gradients (18 atoms, 722 k-points): 2.8 min on 4 vCPUs (Intel Xeon).", "r²SCAN single point with electric field gradients on a coarser k-mesh as a check (18 atoms, 338 k-points): 2.2 min on 4 vCPUs (Intel Xeon).", "r²SCAN single point (18 atoms, 338 k-points): 27 s on 16 vCPUs (Intel Xeon).", "Together these used 27 vCPU-minutes."]}}